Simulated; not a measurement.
{"formula": "Yb2ScNbO6", "space_group": "Fm-3m", "property": "relaxed structure and formation energy", "method": {"name": "r²SCAN", "program": "our DFT code", "known_error": "On oxides and halides in our tests, it missed measured formation enthalpies by 0.07 eV per atom and volumes by 1% on average. Its competing phases and elements may have used any of our builds. Put on one zero, their energies agreed within 0.13 meV per atom in nine of ten, but about one magnetic run in fifty ended in another state."}, "notes": ["A learned potential took the relaxation's first steps, and DFT finished it. No distortion of lower symmetry was looked for, except any that an order of spins or orbitals brings, so the crystal may be unstable against one.", "The hull is built from a list of measured and predicted phases of these elements, in the same method. Most of those were relaxed by a learned potential and then loosely by DFT, which in a few left the potential's cell as it was.", "In our tests the cohesive energies of 22 transition metals missed by 0.4 eV per atom on average, and a compound carries its elements' errors in proportion.", "The formation energy is relative to fcc Yb, hcp Sc (ferromagnetic in r²SCAN, unlike the real metal; the moments lower that metal by about 40 meV per Sc atom), bcc Nb and O₂ molecules.", "r²SCAN binds trivalent Yb too weakly, by about 0.6 eV for each Yb atom beyond its usual error, and divalent YbCl₂ by 0.4, in our tests against measurement.", "With spin–orbit coupling a gap in r²SCAN is usually too narrow, so it needn't be nearer the real one than the gap without."], "caution": "Some of these results are doubtful; see the notes after them.", "values": {"formation_energy_eV_per_atom": -3.232, "energy_above_hull_meV_per_atom": 218, "cohesive_energy_eV_per_atom": 6.39, "band_gap_eV": 0.17, "gap_is_direct": true, "least_direct_gap_eV": 0.17, "density_g_per_cm3": 7.52, "volume_Å3_per_atom": 12.81, "magnetic_order": "none", "formation_energy_with_spin_orbit_eV_per_atom": -3.214, "band_gap_with_spin_orbit_eV": 0.0, "states_at_fermi_level_with_spin_orbit_per_eV_per_atom": null, "dimensions_of_bonding": 3, "is_polar": false, "nearest_neighbours_Å": {"Nb–O": 1.97, "Sc–O": 2.04, "Yb–O": 2.83}, "neighbours": {"Yb": "12 O at 2.83 Å [YbO₁₂ cuboctahedron]", "Sc": "6 O at 2.04 Å [ScO₆ octahedron]", "Nb": "6 O at 1.97 Å [NbO₆ octahedron]", "O": "1 Nb at 1.97 Å, 1 Sc at 2.04 Å (Nb–O–Sc 180°) and 4 Yb at 2.83 Å"}, "shortest_distances_of_other_pairs_Å": {"Yb–Sc": 3.46, "Yb–Nb": 3.46}, "lowest_mixture_of_other_formulas": [{"formula": "Yb3NbO6", "space_group": "R-3", "share_of_atoms": 0.625, "formation_energy_eV_per_atom": -3.395, "structure_is_by_analogy": true}, {"formula": "Sc2O3", "space_group": "Ia-3", "share_of_atoms": 0.25, "formation_energy_eV_per_atom": -3.857, "structure_is_from": "the Materials Project"}, {"formula": "YbNb3O6", "space_group": "P6_322", "share_of_atoms": 0.125, "formation_energy_eV_per_atom": -2.909, "structure_is_by_analogy": true}], "energy_above_that_mixture_meV_per_atom": 218}, "structure": {"cell": {"a": 8.001}, "sites": [["Yb", "8c", 0.25, 0.25, 0.25], ["Sc", "4a", 0, 0, 0], ["Nb", "4b", 0.5, 0.5, 0.5], ["O", "24e", 0.2543, 0, 0]], "relaxed_in": "r²SCAN", "before_relaxation": {"source": "a calculated one from the Alexandria database", "space_group": "Fm-3m", "cell": {"a": 8.032}, "sites": [["Yb", "8c", 0.25, 0.25, 0.25], ["Sc", "4a", 0, 0, 0], ["Nb", "4b", 0.5, 0.5, 0.5], ["O", "24e", 0.2536, 0, 0]]}}, "notes_on_the_results": {"notes": ["The values with spin–orbit coupling rest on a further run, with no atom moved. All the others leave it out. In our tests on six compounds, our DFT code and VASP differed by 0.01 eV per atom on average in the coupling's effect on the formation energy. The states vary steeply with energy near the Fermi level, so their average can be far from the density at that level itself.", "With a gap as narrow as this crystal's, r²SCAN can put the wrong valley lowest, as it does in Ge.", "Through its 12 O, Yb shares faces with 6 Yb, 4 Sc and 4 Nb, and corners with 12 Yb. Through its 6 O, Sc shares faces with 8 Yb, and corners with 6 Nb. Through its 6 O, Nb shares faces with 8 Yb, and corners with 6 Sc.", "Another structure of this formula, one built by analogy with a form of Ca₂ScNbO₆, in space group P2_1/c, lies 197 meV per atom below the crystal. That structure has a formation energy of −3.430 eV per atom and 12.2 Å³ per atom, and is listed with 20 atoms in its primitive cell. On its own mesh of k-points, that structure's gap is 0.3 eV in r²SCAN (a full calculation, which looks between those k-points, may find it up to 1 eV narrower, or closed).", "No moments survive from a start with parallel spins.", "The band gap is direct, at Γ. r²SCAN puts ytterbium's filled 4f states too high, so the real gap may be much wider than r²SCAN's.", "With spin–orbit coupling any gap is at most 0.01 eV."]}, "run_times": {"relaxation_and_ground_state": ["The learned potential PET-MAD, first guess at the structure, which DFT may not use (10 atoms): 10 s on 4 vCPUs (AMD EPYC).", "Our DFT code, r²SCAN single point, 5 runs (10 atoms): from 5 s (5×5×5 k-mesh, light settings) to 11 s (5×5×5 k-mesh) on 4 vCPUs (Intel Xeon), summing to 44 s.", "Our DFT code, r²SCAN relaxation (10 atoms, 5×5×5 k-mesh, 5 steps): 10 s on 4 vCPUs (Intel Xeon).", "Our DFT code, r²SCAN single point (10 atoms, 5×5×5 k-mesh, spin-polarised, light settings): 9 s on 4 vCPUs (Intel Xeon).", "Our DFT code, r²SCAN single point with band energies, 2 runs (10 atoms, 6×6×6 k-mesh): 8 s (bands at 12 k-points) and 11 s (bands at 45 k-points) on 4 vCPUs (Intel Xeon).", "Our DFT code, r²SCAN+SOC single point with band energies (10 atoms, 5×5×5 k-mesh, bands at 8 k-points): 26 s on 4 vCPUs (Intel Xeon).", "Our DFT code, r²SCAN+SOC single point with density of states (10 atoms, 5×5×5 k-mesh, 10×10×10 k-mesh for the density of states): 52 s on 16 vCPUs (Intel Xeon).", "Together these used 22 vCPU-minutes."]}}